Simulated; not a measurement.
{"material": "amorphous Zr₀.₇Ca₀.₃O₁.₇ on Si₃Ge", "family": "amorphous insulators on silicon, germanium and other cubic channels", "design": {"channel": "Si3Ge", "host": "Zr", "guest": "Ca", "share": 0.3, "nitrogen": 0}, "what": "one periodic stack of amorphous Zr₀.₇Ca₀.₃O₁.₇ and Si₃Ge(001), with two interfaces", "formula": "Ca13Zr30Ge24O89Si64", "method": "A stack is periodic, with two abrupt interfaces on Si₃Ge(001), and has no native oxide, interlayer, hydrogen or fixed charge. The insulator has just enough extra anions to take the electrons of the faces' cut bonds. The channel is an unstrained, ordered cell of eight atoms, and not a random alloy. The insulator was melted and quenched between the faces by the learned potential PET-MAD, with every mass set to 25 u, under restraints that keep the channel whole, its back bonds free of anions, the anions apart and the film unpolarised. Then r²SCAN relaxed it for up to about eight steps at one k-point, with the channel's inner planes held, and lined up the two sides by the potentials at their atoms. The insulator's edges are medians over 6 cells of the glass alone, which PET-MAD quenched and r²SCAN relaxed. They are from PBE0 with 1/ε∞ of exact exchange, in one snapshot of PET-MAD's zero-point and 300 K vibrations. The channel's edges are HSE06's at r²SCAN's lattice, with the valence edge raised as spin–orbit coupling raises r²SCAN's. The code is our DFT code, but for the channel's lattice and spin–orbit shift and the glass's ε∞, which are VASP's.", "check_against_measurements": {"summary": "This method failed its check, against internal photoemission from one group on 12 channels and photoemission from seven groups on silicon. Between channels, a change in the insulator's conduction edge over the channel's valence edge was 0.68 eV off (root mean square), where 0.5 was allowed and predicting no change gives 0.70. A change of insulator was 0.69 eV off for electrons, against 0.64, and 0.87 for holes, against 0.92. Without silica, both were about twice as far off as predicting no change. Against internal photoemission, the conduction edges of insulators other than silica lay 0.5 eV too low on silicon, on average, and 0.5 eV too high on germanium. Barriers for holes were 0.7 eV too high on average, and Al₂O₃'s and HfO₂'s on silicon 0.9 to 2.3 eV too high. Nine of the alloy channels weren't compared, SiGe among them. The channel's gap, which the barrier for electrons subtracts, is unchecked, as are the density, the permittivity and the bonds.", "properties": {}}, "caveats": ["The potential feels no long-range field, and it sets where the ions near the interface end up, and so the interface's dipole. Melting eight pairs again in r²SCAN moved their mean barriers by up to 0.7 eV, and the standard errors leave that out.", "A stack has a gap if r²SCAN gives it over 0.3 eV at its one k-point. The others are averaged in, and the mean is unsound if they are the majority.", "By our own rule, a cell is partly crystallised if its cations' strongest Bragg peak is over half a perfect crystal's. Glassy ones have 0.15 to 0.4 of it, and some lie between.", "The hybrid's gaps of these glasses can miss those of real films by about 2 eV either way. Silica's is 9.9 eV against a measured 8.9 (Afanas'ev and Stesmans, 2000)."], "against_photoemission": "This very pair wasn't compared. In the check's ZrO₂ on Si, the insulator's conduction edge over the channel's valence edge is 0.57 eV below the median of 3 series of measurements (whose values span 1.0 eV), and the barrier for holes is 0.30 eV above the median of 3 series of measurements (whose values span 0.6 eV). This design may miss by another amount.", "this_stack": {"electron_barrier_ev": null, "hole_barrier_ev": null, "r2scan_gap_at_one_k_point_ev": 1.149}, "mean_of_all_stacks": {"electron_barrier_ev": null, "hole_barrier_ev": null, "percent_with_a_gap": 90.0}, "partly_crystallised": false, "strongest_bragg_peak_of_the_cations": 0.307, "mean_atom_of_the_channel_faces": {"bonds_to_insulator_anions": 2.062, "bonds_to_insulator_cations": 0.0, "bonds_along_the_face": 0.0, "share_with_under_four_bonds": 0.0}, "largest_force_left_ev_angstrom": 0.046, "quench_ps": 14.1, "structure_from_learned_potential": {"lattice_angstrom": [[10.99, 0.0, 0.0], [0.0, 10.99, 0.0], [0.0, 0.0, 31.763]], "sites_fractional": [["Si", 0.0284, 0.0187, 0.4362], ["Si", 0.2229, 0.2383, 0.4375], ["Si", 0.0026, 0.532, 0.4277], ["Si", 0.2301, 0.708, 0.4469], ["Si", 0.5132, 0.0348, 0.4297], ["Si", 0.7415, 0.2216, 0.4348], ["Si", 0.5447, 0.5002, 0.4407], ["Si", 0.7293, 0.7209, 0.4299], ["Ge", 0.1146, 0.3749, 0.3924], ["Si", 0.3712, 0.1417, 0.3891], ["Ge", 0.136, 0.8637, 0.3975], ["Si", 0.3808, 0.6119, 0.4001], ["Ge", 0.6376, 0.3699, 0.3906], ["Si", 0.8809, 0.1162, 0.3915], ["Ge", 0.6146, 0.8719, 0.3928], ["Si", 0.8737, 0.6371, 0.3834], ["Si", 0.996, 0.2477, 0.347], ["Ge", 0.2515, 0.9995, 0.3484], ["Si", 0.0067, 0.7597, 0.346], ["Ge", 0.2529, 0.499, 0.3497], ["Si", 0.502, 0.2553, 0.3459], ["Ge", 0.7489, 0.9952, 0.3474], ["Si", 0.4906, 0.7433, 0.3495], ["Ge", 0.7529, 0.4997, 0.3443], ["Si", 0.1236, 0.1264, 0.3028], ["Si", 0.3764, 0.3736, 0.3028], ["Si", 0.1236, 0.6264, 0.3028], ["Si", 0.3764, 0.8736, 0.3028], ["Si", 0.6236, 0.1264, 0.3028], ["Si", 0.8764, 0.3736, 0.3028], ["Si", 0.6236, 0.6264, 0.3028], ["Si", 0.8764, 0.8736, 0.3028], ["Si", 0.9986, 0.0014, 0.2605], ["Si", 0.2514, 0.2486, 0.2605], ["Si", 0.9986, 0.5014, 0.2605], ["Si", 0.2514, 0.7486, 0.2605], ["Si", 0.4986, 0.0014, 0.2605], ["Si", 0.7514, 0.2486, 0.2605], ["Si", 0.4986, 0.5014, 0.2605], ["Si", 0.7514, 0.7486, 0.2605], ["Ge", 0.1236, 0.3736, 0.2172], ["Si", 0.3764, 0.1264, 0.2172], ["Ge", 0.1236, 0.8736, 0.2172], ["Si", 0.3764, 0.6264, 0.2172], ["Ge", 0.6236, 0.3736, 0.2172], ["Si", 0.8764, 0.1264, 0.2172], ["Ge", 0.6236, 0.8736, 0.2172], ["Si", 0.8764, 0.6264, 0.2172], ["Si", 0.9986, 0.2486, 0.173], ["Ge", 0.2514, 0.0014, 0.173], ["Si", 0.9986, 0.7486, 0.173], ["Ge", 0.2514, 0.5014, 0.173], ["Si", 0.4986, 0.2486, 0.173], ["Ge", 0.7514, 0.0014, 0.173], ["Si", 0.4986, 0.7486, 0.173], ["Ge", 0.7514, 0.5014, 0.173], ["Si", 0.1236, 0.1264, 0.1298], ["Si", 0.3764, 0.3736, 0.1298], ["Si", 0.1236, 0.6264, 0.1298], ["Si", 0.3764, 0.8736, 0.1298], ["Si", 0.6236, 0.1264, 0.1298], ["Si", 0.8764, 0.3736, 0.1298], ["Si", 0.6236, 0.6264, 0.1298], ["Si", 0.8764, 0.8736, 0.1298], ["Si", 0.0011, 0.9973, 0.0842], ["Si", 0.2436, 0.2567, 0.0879], ["Si", 0.9985, 0.5003, 0.0887], ["Si", 0.2512, 0.7521, 0.0853], ["Si", 0.4979, 0.9987, 0.0884], ["Si", 0.7535, 0.2508, 0.0856], ["Si", 0.4994, 0.4974, 0.0856], ["Si", 0.7508, 0.7518, 0.0883], ["Ge", 0.0923, 0.3538, 0.0439], ["Si", 0.3772, 0.1327, 0.0494], ["Ge", 0.129, 0.8729, 0.0364], ["Si", 0.375, 0.6244, 0.0429], ["Ge", 0.6234, 0.3679, 0.0404], ["Si", 0.8801, 0.1296, 0.0412], ["Ge", 0.6171, 0.8665, 0.0449], ["Si", 0.8777, 0.6292, 0.047], ["Si", 0.0041, 0.1648, 0.9819], ["Ge", 0.2539, 0.038, 0.9962], ["Si", 0.0134, 0.7185, 0.9985], ["Ge", 0.2226, 0.4975, 0.0062], ["Si", 0.5047, 0.2256, 0.0005], ["Ge", 0.723, 0.0147, 0.0017], ["Si", 0.5163, 0.728, 0.9985], ["Ge", 0.7378, 0.5234, 0.0011], ["Ca", 0.5172, 0.9789, 0.9299], ["O", 0.6923, 0.5422, 0.7094], ["Zr", 0.9815, 0.2408, 0.881], ["O", 0.13, 0.673, 0.809], ["Ca", 0.3508, 0.051, 0.6961], ["O", 0.1179, 0.3677, 0.8955], ["O", 0.7294, 0.6168, 0.8465], ["O", 0.7953, 0.011, 0.529], ["O", 0.2611, 0.0161, 0.8126], ["O", 0.542, 0.3664, 0.6448], ["O", 0.4407, 0.585, 0.6892], ["Zr", 0.1382, 0.3051, 0.6785], ["O", 0.8269, 0.3801, 0.6513], ["Zr", 0.885, 0.8482, 0.5167], ["O", 0.3556, 0.3881, 0.5944], ["O", 0.1127, 0.6127, 0.4511], ["O", 0.7716, 0.7945, 0.564], ["O", 0.8535, 0.3617, 0.8634], ["Zr", 0.4267, 0.2212, 0.6094], ["O", 0.1395, 0.1299, 0.891], ["O", 0.7531, 0.0822, 0.7883], ["Zr", 0.6623, 0.0518, 0.5692], ["O", 0.2532, 0.181, 0.6506], ["O", 0.8029, 0.7781, 0.4696], ["Zr", 0.5892, 0.6914, 0.7023], ["O", 0.5563, 0.9233, 0.8536], ["Ca", 0.4499, 0.8496, 0.6206], ["O", 0.6089, 0.6181, 0.9824], ["O", 0.4926, 0.057, 0.7482], ["O", 0.5963, 0.5284, 0.5729], ["O", 0.0373, 0.866, 0.8792], ["O", 0.4786, 0.6603, 0.8611], ["O", 0.0452, 0.7686, 0.7074], ["O", 0.7667, 0.3331, 0.7498], ["O", 0.949, 0.2469, 0.9452], ["O", 0.1552, 0.5255, 0.5464], ["O", 0.5287, 0.9342, 0.5644], ["O", 0.2693, 0.2829, 0.4831], ["O", 0.3093, 0.1256, 0.5723], ["Ca", 0.902, 0.1698, 0.6304], ["O", 0.2497, 0.344, 0.7262], ["O", 0.8428, 0.6648, 0.644], ["O", 0.5372, 0.4179, 0.4829], ["O", 0.8185, 0.5043, 0.9538], ["Zr", 0.6135, 0.2189, 0.7696], ["O", 0.0323, 0.4941, 0.699], ["O", 0.0178, 0.1734, 0.8193], ["O", 0.1552, 0.1763, 0.9843], ["O", 0.3736, 0.2849, 0.8783], ["Zr", 0.4651, 0.5222, 0.6166], ["O", 0.5198, 0.3465, 0.733], ["O", 0.2421, 0.6125, 0.7353], ["O", 0.7923, 0.2526, 0.4817], ["Zr", 0.9859, 0.5169, 0.5246], ["O", 0.779, 0.8526, 0.8408], ["O", 0.011, 0.1985, 0.6955], ["O", 0.6077, 0.4404, 0.9023], ["O", 0.9129, 0.5041, 0.4675], ["Zr", 0.3214, 0.657, 0.8238], ["O", 0.5917, 0.6829, 0.6351], ["O", 0.9058, 0.6588, 0.7795], ["Zr", 0.682, 0.3669, 0.6901], ["O", 0.3371, 0.6647, 0.6057], ["Zr", 0.1756, 0.6968, 0.5682], ["Ca", 0.6899, 0.3706, 0.5368], ["Ca", 0.1869, 0.3123, 0.5547], ["Ca", 0.8209, 0.8648, 0.7658], ["O", 0.7404, 0.9488, 0.9493], ["O", 0.739, 0.0248, 0.626], ["O", 0.9819, 0.9893, 0.4847], ["Zr", 0.2653, 0.2438, 0.924], ["O", 0.9673, 0.6025, 0.8831], ["O", 0.8624, 0.5204, 0.5734], ["Zr", 0.7293, 0.6478, 0.5929], ["Zr", 0.6071, 0.7505, 0.8304], ["O", 0.6388, 0.6158, 0.4492], ["O", 0.2529, 0.6176, 0.8839], ["O", 0.4994, 0.0814, 0.6458], ["O", 0.6891, 0.1702, 0.7036], ["O", 0.8834, 0.0649, 0.8791], ["O", 0.4434, 0.022, 0.4739], ["O", 0.5925, 0.1103, 0.9858], ["Zr", 0.177, 0.0229, 0.6073], ["Ca", 0.2398, 0.7152, 0.6711], ["O", 0.6389, 0.1439, 0.8944], ["O", 0.1261, 0.1272, 0.447], ["Zr", 0.3739, 0.466, 0.7373], ["Ca", 0.4587, 0.2278, 0.494], ["Zr", 0.9135, 0.9253, 0.9251], ["O", 0.0787, 0.679, 0.6234], ["O", 0.2083, 0.8818, 0.5691], ["Zr", 0.6463, 0.0106, 0.6797], ["O", 0.327, 0.0576, 0.9462], ["O", 0.5529, 0.2082, 0.5607], ["Ca", 0.4456, 0.569, 0.9228], ["O", 0.8005, 0.2147, 0.5692], ["O", 0.2625, 0.4526, 0.9528], ["Zr", 0.0641, 0.6269, 0.7457], ["O", 0.62, 0.1353, 0.4446], ["O", 0.9946, 0.0208, 0.967], ["O", 0.5289, 0.8646, 0.6894], ["O", 0.0463, 0.129, 0.5728], ["Zr", 0.9207, 0.1679, 0.5263], ["O", 0.3837, 0.5102, 0.797], ["O", 0.4278, 0.2787, 0.9619], ["O", 0.6415, 0.7283, 0.7664], ["Zr", 0.7154, 0.0377, 0.849], ["Zr", 0.9374, 0.821, 0.6602], ["Zr", 0.0931, 0.0163, 0.8378], ["O", 0.4175, 0.8014, 0.7987], ["Ca", 0.9137, 0.1961, 0.7587], ["Zr", 0.4337, 0.9885, 0.8037], ["O", 0.6206, 0.3507, 0.8156], ["Zr", 0.5531, 0.2892, 0.8701], ["O", 0.008, 0.7179, 0.5345], ["O", 0.1076, 0.6107, 0.979], ["O", 0.9992, 0.9001, 0.7994], ["Zr", 0.9568, 0.5051, 0.6394], ["Zr", 0.7808, 0.5002, 0.8923], ["O", 0.5358, 0.1371, 0.823], ["Ca", 0.359, 0.9206, 0.5222], ["O", 0.2675, 0.7491, 0.494], ["O", 0.075, 0.375, 0.6228], ["O", 0.0101, 0.9642, 0.6345], ["O", 0.0012, 0.3346, 0.525], ["Ca", 0.7388, 0.5131, 0.7819], ["O", 0.9426, 0.7713, 0.9584], ["O", 0.7937, 0.8847, 0.6956], ["O", 0.2702, 0.9169, 0.6522], ["Zr", 0.1203, 0.5407, 0.9132], ["O", 0.4626, 0.7861, 0.9563], ["Zr", 0.9693, 0.7388, 0.8361]]}, "structure_after_r2scan": {"lattice_angstrom": [[10.99, 0.0, 0.0], [0.0, 10.99, 0.0], [0.0, 0.0, 31.763]], "sites_fractional": [["Si", 0.0272, 0.0207, 0.4345], ["Si", 0.2234, 0.238, 0.4359], ["Si", 0.0024, 0.533, 0.4265], ["Si", 0.229, 0.7105, 0.4444], ["Si", 0.5137, 0.0358, 0.4283], ["Si", 0.7414, 0.2235, 0.4325], ["Si", 0.5437, 0.5033, 0.4388], ["Si", 0.729, 0.7223, 0.4279], ["Ge", 0.1133, 0.3749, 0.3921], ["Si", 0.372, 0.1419, 0.3883], ["Ge", 0.1336, 0.8643, 0.3968], ["Si", 0.3802, 0.6133, 0.3999], ["Ge", 0.6377, 0.3722, 0.3898], ["Si", 0.8811, 0.1177, 0.3905], ["Ge", 0.6138, 0.8727, 0.392], ["Si", 0.8737, 0.6375, 0.3825], ["Si", 0.9965, 0.248, 0.3462], ["Ge", 0.2511, 1.0, 0.3479], ["Si", 0.0064, 0.7595, 0.3451], ["Ge", 0.2528, 0.4998, 0.3492], ["Si", 0.5026, 0.2556, 0.3452], ["Ge", 0.749, 0.9959, 0.3469], ["Si", 0.4906, 0.7429, 0.3488], ["Ge", 0.7535, 0.5005, 0.3434], ["Si", 0.1236, 0.1264, 0.3028], ["Si", 0.3764, 0.3736, 0.3028], ["Si", 0.1236, 0.6264, 0.3028], ["Si", 0.3764, 0.8736, 0.3028], ["Si", 0.6236, 0.1264, 0.3028], ["Si", 0.8764, 0.3736, 0.3028], ["Si", 0.6236, 0.6264, 0.3028], ["Si", 0.8764, 0.8736, 0.3028], ["Si", 0.9986, 0.0014, 0.2605], ["Si", 0.2514, 0.2486, 0.2605], ["Si", 0.9986, 0.5014, 0.2605], ["Si", 0.2514, 0.7486, 0.2605], ["Si", 0.4986, 0.0014, 0.2605], ["Si", 0.7514, 0.2486, 0.2605], ["Si", 0.4986, 0.5014, 0.2605], ["Si", 0.7514, 0.7486, 0.2605], ["Ge", 0.1236, 0.3736, 0.2172], ["Si", 0.3764, 0.1264, 0.2172], ["Ge", 0.1236, 0.8736, 0.2172], ["Si", 0.3764, 0.6264, 0.2172], ["Ge", 0.6236, 0.3736, 0.2172], ["Si", 0.8764, 0.1264, 0.2172], ["Ge", 0.6236, 0.8736, 0.2172], ["Si", 0.8764, 0.6264, 0.2172], ["Si", 0.9986, 0.2486, 0.173], ["Ge", 0.2514, 0.0014, 0.173], ["Si", 0.9986, 0.7486, 0.173], ["Ge", 0.2514, 0.5014, 0.173], ["Si", 0.4986, 0.2486, 0.173], ["Ge", 0.7514, 0.0014, 0.173], ["Si", 0.4986, 0.7486, 0.173], ["Ge", 0.7514, 0.5014, 0.173], ["Si", 0.1236, 0.1264, 0.1298], ["Si", 0.3764, 0.3736, 0.1298], ["Si", 0.1236, 0.6264, 0.1298], ["Si", 0.3764, 0.8736, 0.1298], ["Si", 0.6236, 0.1264, 0.1298], ["Si", 0.8764, 0.3736, 0.1298], ["Si", 0.6236, 0.6264, 0.1298], ["Si", 0.8764, 0.8736, 0.1298], ["Si", 0.0009, 0.9967, 0.0843], ["Si", 0.2423, 0.2573, 0.0877], ["Si", 0.9995, 0.4999, 0.0885], ["Si", 0.2516, 0.7514, 0.0852], ["Si", 0.4972, 0.9993, 0.0882], ["Si", 0.7522, 0.2512, 0.0854], ["Si", 0.4998, 0.4969, 0.0856], ["Si", 0.7507, 0.7517, 0.0882], ["Ge", 0.0908, 0.3538, 0.0422], ["Si", 0.3758, 0.1336, 0.0491], ["Ge", 0.1283, 0.8719, 0.0362], ["Si", 0.3752, 0.6233, 0.0425], ["Ge", 0.6224, 0.368, 0.0392], ["Si", 0.8777, 0.1272, 0.0416], ["Ge", 0.615, 0.8649, 0.0447], ["Si", 0.8777, 0.6288, 0.0471], ["Si", 0.0009, 0.162, 0.9829], ["Ge", 0.2529, 0.0365, 0.9967], ["Si", 0.0128, 0.7173, 0.9987], ["Ge", 0.2233, 0.4963, 0.0065], ["Si", 0.5037, 0.223, 0.9996], ["Ge", 0.7212, 0.0122, 0.0021], ["Si", 0.5163, 0.7256, 0.9985], ["Ge", 0.739, 0.5238, 0.0014], ["Ca", 0.5155, 0.9742, 0.9308], ["O", 0.6879, 0.5382, 0.7079], ["Zr", 0.9777, 0.2369, 0.8817], ["O", 0.124, 0.6688, 0.8074], ["Ca", 0.3427, 0.0558, 0.696], ["O", 0.1137, 0.3628, 0.8962], ["O", 0.7239, 0.6125, 0.846], ["O", 0.7908, 0.0116, 0.5274], ["O", 0.2533, 0.0095, 0.8133], ["O", 0.5346, 0.3644, 0.6446], ["O", 0.4376, 0.5835, 0.6889], ["Zr", 0.1299, 0.3047, 0.6767], ["O", 0.8174, 0.3749, 0.6499], ["Zr", 0.8822, 0.8505, 0.515], ["O", 0.3493, 0.3876, 0.594], ["O", 0.1134, 0.6132, 0.449], ["O", 0.7646, 0.7927, 0.5607], ["O", 0.848, 0.3567, 0.8637], ["Zr", 0.4216, 0.2206, 0.6079], ["O", 0.1334, 0.1245, 0.8906], ["O", 0.7469, 0.0778, 0.7874], ["Zr", 0.6566, 0.0521, 0.567], ["O", 0.2432, 0.1794, 0.6481], ["O", 0.8049, 0.7801, 0.4673], ["Zr", 0.5864, 0.6895, 0.7009], ["O", 0.5536, 0.9179, 0.8533], ["Ca", 0.4406, 0.8505, 0.619], ["O", 0.6114, 0.6183, 0.9817], ["O", 0.4808, 0.056, 0.7488], ["O", 0.5892, 0.5264, 0.5722], ["O", 0.0308, 0.8603, 0.8779], ["O", 0.4736, 0.656, 0.861], ["O", 0.0386, 0.7666, 0.7067], ["O", 0.7611, 0.3285, 0.7494], ["O", 0.9432, 0.2398, 0.9451], ["O", 0.1511, 0.5275, 0.5455], ["O", 0.5231, 0.9353, 0.5633], ["O", 0.2681, 0.2834, 0.4817], ["O", 0.3046, 0.1253, 0.5706], ["Ca", 0.8967, 0.1674, 0.6281], ["O", 0.2479, 0.3403, 0.7226], ["O", 0.8352, 0.6637, 0.6419], ["O", 0.5368, 0.42, 0.481], ["O", 0.8166, 0.5013, 0.9533], ["Zr", 0.606, 0.2142, 0.7699], ["O", 0.0215, 0.4909, 0.6981], ["O", 0.0108, 0.1704, 0.8187], ["O", 0.1532, 0.1728, 0.9834], ["O", 0.3678, 0.2723, 0.8768], ["Zr", 0.4595, 0.5216, 0.6166], ["O", 0.5147, 0.3457, 0.7335], ["O", 0.2334, 0.6055, 0.7319], ["O", 0.7906, 0.2545, 0.4799], ["Zr", 0.9813, 0.518, 0.524], ["O", 0.7742, 0.8466, 0.8382], ["O", 0.0039, 0.1973, 0.694], ["O", 0.6027, 0.4363, 0.9017], ["O", 0.9132, 0.5061, 0.4667], ["Zr", 0.3149, 0.6549, 0.825], ["O", 0.5847, 0.6821, 0.6336], ["O", 0.8989, 0.6546, 0.7786], ["Zr", 0.6742, 0.3618, 0.6902], ["O", 0.3297, 0.6623, 0.6063], ["Zr", 0.1694, 0.6977, 0.5682], ["Ca", 0.6856, 0.3719, 0.5356], ["Ca", 0.1837, 0.3137, 0.5526], ["Ca", 0.8184, 0.8581, 0.7641], ["O", 0.7402, 0.9469, 0.9492], ["O", 0.7311, 0.0264, 0.6241], ["O", 0.9786, 0.9936, 0.4832], ["Zr", 0.2622, 0.2377, 0.9241], ["O", 0.9642, 0.5967, 0.8817], ["O", 0.8533, 0.5193, 0.5717], ["Zr", 0.7211, 0.6483, 0.5908], ["Zr", 0.6015, 0.7459, 0.8295], ["O", 0.6389, 0.618, 0.4479], ["O", 0.246, 0.6122, 0.8839], ["O", 0.4915, 0.0823, 0.6454], ["O", 0.6789, 0.1671, 0.7034], ["O", 0.8811, 0.0575, 0.8779], ["O", 0.4467, 0.0244, 0.4733], ["O", 0.5921, 0.1081, 0.985], ["Zr", 0.1727, 0.0244, 0.6063], ["Ca", 0.2332, 0.7184, 0.671], ["O", 0.637, 0.1377, 0.8937], ["O", 0.129, 0.1251, 0.4454], ["Zr", 0.3678, 0.4649, 0.7365], ["Ca", 0.4579, 0.2307, 0.4914], ["Zr", 0.9126, 0.9227, 0.9265], ["O", 0.071, 0.6827, 0.6232], ["O", 0.212, 0.8807, 0.5695], ["Zr", 0.6412, 0.0079, 0.6781], ["O", 0.323, 0.0512, 0.9457], ["O", 0.5475, 0.2091, 0.5592], ["Ca", 0.4426, 0.5679, 0.924], ["O", 0.7961, 0.2145, 0.5672], ["O", 0.2608, 0.4492, 0.9527], ["Zr", 0.0569, 0.6238, 0.745], ["O", 0.6207, 0.1364, 0.4422], ["O", 0.9946, 0.0165, 0.9681], ["O", 0.5256, 0.8626, 0.6874], ["O", 0.0421, 0.1273, 0.571], ["Zr", 0.9164, 0.1688, 0.524], ["O", 0.373, 0.5096, 0.7961], ["O", 0.4298, 0.2719, 0.9592], ["O", 0.6341, 0.723, 0.7651], ["Zr", 0.713, 0.0319, 0.8484], ["Zr", 0.9351, 0.8178, 0.6583], ["Zr", 0.0838, 0.0117, 0.8376], ["O", 0.4113, 0.7979, 0.799], ["Ca", 0.9075, 0.1907, 0.7581], ["Zr", 0.4261, 0.9855, 0.8045], ["O", 0.6133, 0.3452, 0.8157], ["Zr", 0.548, 0.2829, 0.871], ["O", 0.0043, 0.7202, 0.5343], ["O", 0.1077, 0.6096, 0.9792], ["O", 0.9946, 0.8956, 0.7979], ["Zr", 0.944, 0.5015, 0.6392], ["Zr", 0.7762, 0.496, 0.8924], ["O", 0.531, 0.1318, 0.8232], ["Ca", 0.3532, 0.9234, 0.5198], ["O", 0.2643, 0.7533, 0.4917], ["O", 0.0662, 0.3768, 0.6216], ["O", 0.0044, 0.9628, 0.6326], ["O", 0.9976, 0.3357, 0.5237], ["Ca", 0.7312, 0.5084, 0.7816], ["O", 0.9433, 0.7658, 0.9573], ["O", 0.7893, 0.8828, 0.6934], ["O", 0.264, 0.9195, 0.6525], ["Zr", 0.115, 0.5358, 0.9145], ["O", 0.4629, 0.7811, 0.9554], ["Zr", 0.9625, 0.7336, 0.836]]}, "definitions": "The barrier for holes is the channel's valence edge less the insulator's, and that for electrons is the insulator's conduction edge less the channel's. By our own rule, the glass's valence edge passes over one filled level for every 20 anions, which in oxides usually puts it 0.2 to 0.7 eV under the highest, and with nitrogen can put it further. Its conduction edge passes over up to as many empty levels that are spread over fewer than ten atoms.", "notes_on_the_results": {"why_null": "On silicon, melts by this potential put the conduction edges of Al₂O₃, AlN and ZrO₂ 0.9 to 1.7 eV below those from internal photoemission. Si₃Ge wasn't compared, but its faces are mostly silicon, so its barriers are left null too where the cations are mostly Al or mostly Zr."}, "run_times": ["r²SCAN and HSE06 on the channel's crystal in our DFT code (8 atoms): 120 s on 16 vCPUs (Intel Xeon).", "melt, quench and vibrations of the glass with PET-MAD, 6 runs (100 atoms): 851 to 1,569 s each on 4 vCPUs (AMD EPYC, Intel Xeon).", "r²SCAN relaxation of the glass in our DFT code, 6 runs (100 atoms): 178 to 319 s each on 16 vCPUs (Intel Xeon).", "levels of the glass in our DFT code, once with HSE06 and twice with dielectric-dependent PBE0, 6 runs (100 atoms): 159 to 782 s each on 16 vCPUs (AMD EPYC, Intel Xeon).", "melt and quench of the insulator on the channel with PET-MAD, 10 runs (220 atoms): 408 to 1,580 s each on 16 vCPUs (AMD EPYC, Intel Xeon).", "r²SCAN relaxation of the stack in our DFT code, 10 runs (220 atoms): 159 to 404 s each on 16 vCPUs (AMD EPYC, Intel Xeon)."]}